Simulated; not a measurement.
{"formula": "CaAg2TiF8", "space_group": "P2/m", "property": "band gap under pressure", "method": {"name": "r²SCAN, from cells of slightly less and more volume with the shape and atoms relaxed, at 0 K", "program": "dft", "known_error": "In our tests of r²SCAN on nine mostly stiff crystals without moments, the gap's dE/d ln V was on average 1.0 eV from the measured one and its dE/dP 7 meV per GPa, though a soft crystal's error per GPa can be many times that."}, "notes": ["The remaining notes are on the crystal's structure and ground state.", "r²SCAN puts Cu's and Ag's filled d levels too high, so such a compound's gap is typically 1 to 2 eV too narrow, and can close."], "caution": "Some of these results are doubtful; see the notes after them.", "values": {"gap_slope_with_pressure_meV_per_GPa": null, "gap_slope_with_log_volume_eV": null, "least_direct_gap_slope_with_log_volume_eV": 0.78, "hydrostatic_bulk_modulus_GPa": 18.9}, "structure": {"cell": {"a": 4.711, "b": 6.807, "c": 5.661, "beta": 92.89}, "sites": [["Ag", "2i", 0, 0.259, 0], ["Ca", "1g", 0.5, 0, 0.5], ["Ti", "1h", 0.5, 0.5, 0.5], ["F", "2m", 0.1314, 0, 0.2539], ["F", "2n", 0.1768, 0.5, 0.2986], ["F", "4o", 0.3574, 0.2944, 0.6848]], "relaxed_in": "r²SCAN", "starting_structure": "a calculated one from the Alexandria database"}, "ground_state": {"method": "r²SCAN", "program": "dft", "energy_above_hull_meV_per_atom": 81, "band_gap_eV": 1.9, "magnetic_order": "none"}, "notes_on_the_results": {"notes": ["With 2% less and more volume (steps of 0.02 in ln V), and the shape and atoms relaxed, the pressure changes by +0.41 and −0.35 GPa, which is a bulk modulus of 18.9 GPa. Each 1% of volume changes a by 1.10%, b by −0.07% and c by −0.05%, and the angles too.", "The r²SCAN gap changes by −34 meV when squeezed and by +17 meV when stretched. Those make no single slope, as the bottom of the conduction bands moves to another k-point when stretched. The squeezed side alone gives a dE/d ln V of 1.70 eV and the stretched side 0.83, and neither counts as a result.", "The least direct gap changes by −17 meV when squeezed and by +14 meV when stretched, so its dE/d ln V is 0.78 eV and its dE/dP is −41.0 meV per GPa.", "A slope of under 1 eV in the volume is within the method's error, so even its sign is unsure."]}, "run_times": {"this_property": ["r²SCAN relaxation in a fixed cell, 9 runs (12 atoms, 224 k-points): from 9 s (1 step) to 17 s (5 steps) on 16 vCPUs (AMD EPYC), summing to 2.0 min.", "r²SCAN single point with band energies, 3 runs (12 atoms, 48 k-points): from 12 s (bands at 64 k-points) to 13 s (bands at 56 k-points) on 4 vCPUs (AMD EPYC), summing to 38 s.", "Together these used 35 vCPU-minutes."]}}